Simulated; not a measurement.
{"formula": "BeTe", "space_group": "F-43m", "property": "the elastic constants, and the bulk, shear and Young's moduli", "method": {"name": "small strains, starting from the crystal as relaxed in rev-vdW-DF2", "program": "VASP 6.6.1", "run_in": "rev-vdW-DF2", "as_run": ["VASP strained the relaxed crystal, in rev-vdW-DF2."], "in_general": "The cell is strained slightly along each independent direction, its atoms are relaxed, and the elastic constants are read from the stresses, in the ground state's own method and magnetic order. The moduli are Hill's means for a dense polycrystal at 0 K. They say how a perfect crystal gives at first, and nothing of when it yields or breaks. Our DFT code, VASP or ABINIT gives the forces and stresses, and our own scripts fit the constants to them. Outside our DFT code they also relax the atoms, and they correct VASP's stress for its cutoff."}, "notes": ["VASP strained the relaxed crystal, in rev-vdW-DF2."], "structure": {"cell": {"a": 5.651}, "sites": [["Be", "4a", 0, 0, 0], ["Te", "4c", 0.25, 0.25, 0.25]], "relaxed_in": "rev-vdW-DF2", "starting_structure": "a calculated one from the Materials Project"}, "values": {"bulk_modulus_in_GPa": 58, "shear_modulus_in_GPa": 40, "Young's_modulus_in_GPa": 98}, "notes_on_the_results": {"notes": ["Elastic constants in GPa (atoms relaxed under strains of about 1%): C₁₁ = 96.8, C₁₂ = 38.2, C₄₄ = 49.8.", "A polycrystal, by Hill's mean: bulk modulus 57.7 GPa, shear modulus 40.3 GPa, Young's modulus 98.0 GPa, Poisson's ratio 0.22."]}, "run_times": {"this_calculation": ["The learned potential PET-OMat, finite-difference Hessian to precondition DFT's relaxation, 2 runs (2 atoms): 8 s each on 4 vCPUs (AMD EPYC).", "VASP, rev-vdW-DF2 relaxation in a fixed cell for the elastic constants, 2 runs (2 atoms, 432 k-points, 2 steps): 14 to 15 s each on 16 vCPUs (AMD EPYC).", "Together these used 8.8 vCPU-minutes."]}}